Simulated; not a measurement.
{"material": "bilayer NbSeS", "family": "van der Waals bilayers", "design": {"layer": "NbSeS"}, "joint": "bilayer NbSeS", "method": "Two layers in vacuum, at 0 K, with their atoms and lattice relaxed in r²SCAN+rVV10 (PAW, 500 eV, and 700 eV for the lattice). They are also pressed up to 1.2 Å closer and relaxed again, and the lower minimum is kept. Stiffnesses are those between the layers' centres of mass, with each plane of atoms free to move as a whole, and that for shear is the mean of two directions. The parted layers keep the joint's lattice. Where a crystal has two unlike gaps that alternate, only one is calculated. Band gaps are found on a k-mesh, where any spin–orbit shift is r²SCAN's, and any shift to HSE06 is interpolated from a mesh that may be coarser. Energies and forces have no spin–orbit coupling or dipole correction. No other stacking, magnetic order or charge-density wave is sought.", "check_against_measurements": {"summary": "Against the shear modes of few-layer graphene, hBN and 18 stacks of chalcogenides, measured by Raman scattering or pump and probe, the mean shear stiffness was 38% off in a change between two of them, and it met the check's bar only without Bi₂Te₃ (Zhao et al., 2014), which had been set aside beforehand. It was too low in every case, and by 26 to 62% in the tellurides, among them MnBi₂Te₄ (Bartram et al., 2022), the only magnet or ternary, and one crystal's softer direction was threefold off (Froehlicher et al., 2017). Against breathing modes the normal stiffness was too low in 17 of 20 crystals, and most of its error is from Bi₂Te₃ and MnBi₂Te₄, whose measurements others contradict. The gap was 0.15 Å wider on average than 26 bulk crystals' (Crystallography Open Database), or 0.08 Å without the four whose outermost atoms are pnictogens. The work of separation missed its bar, and at 0.19 J/m² off in a change did no better than predicting none.", "properties": {"shear stiffness": {"bar": "met", "least_change_taken_as_resolved": "40%"}, "normal stiffness": {"bar": "missed, with an error in a change of 76% on all 20 crystals, against a bar of 28%, and 104% for predicting no change", "least_change_taken_as_resolved": "80%"}, "gap between the layers": {"bar": "missed, with an error in a change of 0.33 Å, against a bar of 0.15, and 0.64 for predicting no change", "least_change_taken_as_resolved": "0.35 Å"}}, "failed": {"work of separation": "an error in a change of 0.19 J/m², against a bar of 0.10 and 0.19 for predicting no change"}}, "start": "The layers began as they lie in a library's structure of the crystal, which a learned potential had relaxed. The library doesn't list that structure as measured. Their gap began at 3.15 Å. Once relaxed, they were pressed 1.2 Å closer and relaxed again, which led to the same energy, within 0.002 J/m².", "spins": "The calculation has no spin polarisation.", "k_mesh": [18, 18], "values": {"normal_stiffness_GPa_per_nm": 85.8, "breathing_mode_per_cm": 37.8, "breathing_mode_share_of_rigid_motion": 1.0, "shear_stiffness_GPa_per_nm": 25.7, "shear_modes_per_cm": [20.7, 20.7], "gap_between_outermost_nuclei_angstrom": 2.858, "nearest_atoms": "S–S", "nearest_distance_angstrom": 3.47, "work_of_separation_J_per_m2": 0.392, "rigid_pull_angstrom_and_J_per_m2": [[-0.358, 0.0858], [-0.178, 0.0174], [0.002, 0.0], [0.182, 0.0123], [0.362, 0.0404], [0.542, 0.0751], [0.722, 0.1113], [0.902, 0.1459], [1.082, 0.1775]], "one_layer_as_it_lies_in_the_joint": {"method": "r²SCAN+rVV10 without spin–orbit coupling", "band_gap_eV": 0}, "bilayer": {"method": "r²SCAN+rVV10 without spin–orbit coupling", "band_gap_eV": 0}}, "structure_before_relaxing": {"lattice_angstrom": [[3.4362, 0.0, 0.0], [-1.7181, 2.9758, 0.0], [0.0, 0.0, 25.92]], "symbols": ["Nb", "Se", "S", "Nb", "Se", "S"], "positions_angstrom": [[0.0, 0.0, 9.877], [1.718, 0.992, 8.157], [1.718, 0.992, 11.386], [0.0, 0.0, 16.043], [0.0, 1.984, 17.763], [0.0, 1.984, 14.534]], "layer": [0, 0, 0, 1, 1, 1]}, "structure": {"lattice_angstrom": [[3.4025, 0.0, 0.0], [-1.7012, 2.9466, 0.0], [0.0, 0.0, 25.92]], "symbols": ["Nb", "Se", "S", "Nb", "Se", "S"], "positions_angstrom": [[0.0, 0.0, 10.037], [1.701, 0.982, 8.32], [1.701, 0.982, 11.53], [0.0, 0.0, 15.881], [0.0, 1.964, 17.598], [0.0, 1.964, 14.388]], "layer": [0, 0, 0, 1, 1, 1]}, "run_times": ["r²SCAN+rVV10 relaxation of the lattice in the DFT code, 2 runs (6 atoms): 63 to 167 s each on 4 vCPUs (AMD EPYC).", "r²SCAN+rVV10 relaxation, 3 runs (3 to 6 atoms): 14 to 46 s each on 4 vCPUs (AMD EPYC).", "r²SCAN+rVV10 single points, 6 runs (6 atoms): 74 to 377 s each on 4 vCPUs (AMD EPYC).", "r²SCAN+rVV10 band edges, 2 runs (3 to 6 atoms): 6 to 7 s each on 16 vCPUs (AMD EPYC)."]}